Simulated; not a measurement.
{"formula": "FrPaB2O6", "space_group": "Pmn2_1", "property": "refractive index and optical absorption", "method": {"name": "r²SCAN by independent particles, moved to HSE06's gap, without excitons, local fields, phonons or spin–orbit coupling", "program": "dft", "known_error": "In our tests on 54 crystals with direct gaps over 1.2 eV, it missed the refractive index measured below the gap by 3% on average, while Abbe numbers were about a quarter too high, and absorption near the edge was often only half the measured."}, "notes": ["If p, d or f levels of Pa form a band edge, spin–orbit coupling mixes them, which can brighten a weak or forbidden transition, though not one that parity forbids, and can shrink the spread between polarisations. r²SCAN misplaces the f levels of Pa, so the transitions from or to them are unreliable.", "The onsets share the error of HSE06's gap. In our three tests on gaps that end in an empty f level, HSE06 without spin–orbit coupling lay 0 to 1.1 eV above the measured optical gap.", "The remaining notes are on the crystal's structure and ground state.", "Nearly all the compounds of Fr from which the hull is built are copies of like elements' compounds, so a missing competing phase is likelier than usual.", "Few compounds of Pa have been made, so a missing competing phase is likelier than usual.", "Where empty 5f levels set the gap, that in r²SCAN can be far narrower than a hybrid functional's, and we haven't tested it against measurement.", "With spin–orbit coupling a gap in r²SCAN is usually too narrow, so it needn't be nearer the real one than the gap without."], "caution": "Some of these results are doubtful; see the notes after them.", "values": {"refractive_index_at_long_wavelengths": 1.7, "electronic_permittivity": 2.88, "refractive_index_at_589_nm": 1.72, "refractive_index_at_589_nm_by_polarisation": {"along a": 1.7, "along b": 1.72, "along c": 1.73}, "birefringence_at_long_wavelengths": 0.028, "birefringence_at_589_nm": 0.03, "abbe_number": 45, "onset_of_direct_absorption_at_1_per_μm_eV": 5.73, "onset_above_band_gap_eV": 0.52, "onset_of_direct_absorption_at_10_per_μm_eV": 5.88, "direct_absorption_at_589_nm_per_μm": 0, "efficiency_of_an_ideal_solar_cell_0.5_μm_thick_by_direct_absorption_percent": 0.0}, "structure": {"cell": {"a": 7.879, "b": 4.225, "c": 10.519}, "sites": [["Fr", "2a", 0, 0.0409, 0], ["Pa", "2a", 0, 0.4215, 0.3987], ["B", "4b", 0.1601, 0.5146, 0.6847], ["O", "2a", 0, 0.5333, 0.7421], ["O", "2a", 0, 0.9211, 0.398], ["O", "4b", 0.1806, 0.4338, 0.5605], ["O", "4b", 0.2048, 0.4151, 0.2596]], "relaxed_in": "r²SCAN", "starting_structure": "a guess, made by putting other elements into a known structure and scaling its cell"}, "ground_state": {"method": "r²SCAN", "program": "dft", "energy_above_hull_meV_per_atom": 0, "magnetic_order": "none"}, "notes_on_the_results": {"notes": ["Every transition is moved up by 1.65 eV, which makes the least direct gap 5.35 eV, as in HSE06. The band gap in HSE06 is 5.21 eV, and without phonons nothing is absorbed between the two.", "The transition across r²SCAN's least direct gap, at Γ, is forbidden or nearly so: its Kane energy 2|p|²/m is under 0.01 eV. The first transition at that point whose mean Kane energy is 1 eV or more lies 2.87 eV higher.", "Direct absorption that is under 1 per μm, but can still matter in a thick piece, begins at the least direct gap of 5.35 eV.", "Some polarisation reaches 1 per μm at 5.67 eV, and at 5.77 eV all of them do, a spread of 0.11 eV. By axis, it is first reached at 5.73 eV along a, 5.77 eV along b and 5.67 eV along c.", "Up to 12 eV, the mean ε₂, smoothed by 0.1 eV, has peaks of 1.9 at 6.7 eV, 1.9 at 8.0 eV and 3.1 at 9.6 eV.", "Spin–orbit coupling, which is left out, narrows the least direct gap by 0.31 eV, and may move the onsets by as much."]}, "run_times": {"this_property": ["HSE06 single point with band energies (20 atoms, 20 k-points, bands at 7 k-points): 2.7 min on 32 vCPUs (AMD EPYC).", "r²SCAN single point with independent-particle optics, 2 runs (20 atoms, 60 k-points): 32 s (1 k-point for the optics, 63 empty bands) and 7.1 min (94 empty bands, k·p interpolation between the k-points) on 4 vCPUs (AMD EPYC).", "Together these used 1.9 vCPU-hours."]}}